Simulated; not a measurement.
{"formula": "BaCoS2", "space_group": "P2_1/m", "property": "magnetic ordering temperature, exchange couplings and magnons", "method": {"name": "r²SCAN linear response, with a classical Monte Carlo", "program": "The DFT code and UppASD 6.0.2"}, "notes": ["These values belong to the calculated collinear order, which may well not be the real one, and another order would have others.", "The spins are turned slightly, with all the electrons free to relax, and the energy is mapped on E = −Σ J e·e over pairs of unit vectors, so a positive J favours parallel spins.", "The model leaves out anisotropy, which can hold a collinear order against a small gain.", "The Curie–Weiss temperature is much rougher than an ordering temperature, and can have the wrong sign where couplings compete.", "A coupling's neighbours are the number of such pairs that an atom of its first site has, on average.", "With the same couplings, quantum spins S would have mean-field and Curie–Weiss temperatures (S + 1)/S times as large as these classical ones.", "An element's sites are numbered as they come in the structure.", "The remaining notes are on the crystal's structure and ground state.", "r²SCAN's large moments can open a gap in a chalcogenide or pnictide of Fe, Co or Ni that is really a metal, as FeSe is, though a real gap may also be over twice as wide.", "r²SCAN can choose the wrong magnetic order, or give one to a crystal that really has none."], "caution": "Some of these results are doubtful; see the notes after them.", "values": {"neel_temperature_K": null, "mean_field_temperature_K": null, "curie_weiss_temperature_K": -614, "model_keeps_the_order": false, "magnon_bandwidth_meV": null, "mean_spins_with_what_they_induce_μB": {"Co": 2.68}, "chief_couplings": [{"pair": "Co–Co", "distance_Å": 3.41, "neighbours": 1, "spins": "opposed", "J_meV": -12.7}, {"pair": "Co–Co", "distance_Å": 3.45, "neighbours": 1, "spins": "parallel", "J_meV": -5.7}, {"pair": "Co–Co", "distance_Å": 3.77, "neighbours": 1, "spins": "opposed", "J_meV": -5.3}, {"pair": "Co–Co", "distance_Å": 3.81, "neighbours": 1, "spins": "parallel", "J_meV": -3.7}, {"pair": "Co–Co", "distance_Å": 4.34, "neighbours": 2, "spins": "opposed", "J_meV": -42.8}, {"pair": "Co–Co", "distance_Å": 4.76, "neighbours": 2, "spins": "parallel", "J_meV": -11.9}, {"pair": "Co–Co", "distance_Å": 6.45, "neighbours": 2, "spins": "opposed", "J_meV": -5.6}, {"pair": "Co–Co", "distance_Å": 6.45, "neighbours": 2, "spins": "opposed", "J_meV": -2.3}, {"pair": "Co–Co", "distance_Å": 7.98, "neighbours": 2, "spins": "half opposed", "J_meV": -0.46}]}, "structure": {"cell": {"a": 4.764, "b": 4.343, "c": 8.952, "beta": 90.95}, "sites": [["Ba", "2e", 0.2345, 0.25, 0.3038], ["Co", "2e", 0.2757, 0.25, 0.91], ["S", "2e", 0.2524, 0.25, 0.6548], ["S", "2e", 0.7546, 0.25, 0.9821]], "relaxed_in": "r²SCAN", "starting_structure": "a measured one from the Crystallography Open Database"}, "measured": ["The measured magnetic order is antiferromagnetic, in a stripe pattern, by neutron diffraction (quoted by Abushammala et al., arXiv:2302.12208, 2023).", "The measured Néel temperature is about 290 K, from the peak in specific heat, on a powder (Abushammala et al., arXiv:2302.12208, 2023).", "A real order can be non-collinear, or repeat over a longer distance than any of the few arrangements that are calculated."], "ground_state": {"method": "r²SCAN", "program": "dft", "energy_above_hull_meV_per_atom": 53, "magnetic_order": "antiferromagnetic"}, "notes_on_the_results": {"notes": ["In this calculation it is an insulator. The moment on S1 (0.11 μB) counts as induced, and not as a spin. Induced moments are by Hirshfeld's partitioning.", "All of one atom's couplings add up to: Co +82.2 meV. In such a sum each counts as positive where it favours this order. The model fades them out between 7 and 14 Å, and each sum is of the faded ones, though the chief couplings are given whole. Pairs that the crystal's symmetry relates have different couplings in this order, which no Heisenberg model on a rigid lattice would give. The couplings are therefore averaged, and then add up to: Co +72.0 meV. In the model, parallel spins lie 115 meV per spin above this order, with the structure held.", "Cooled in UppASD, the model ends in another collinear order, 9.8 meV per spin below this order. That gain is 21.4% of the cooled state's energy. In that state the Co–Co pairs at 4.76 Å that are parallel in this order have a mean cosine of −1.00, and the Co–Co pairs at 6.45 Å that are opposed in this order have a mean cosine of +1.00. That is for the averaged couplings. With those that were calculated, a small turn lowers this order's energy markedly, so a canted state or another order may lie lower.", "In a classical Monte Carlo (UppASD) the cooled state orders at 108 K, against 354 K in mean field. Since that state isn't the collinear order that was calculated, neither of its temperatures is given as a value. Couplings from small turns may not hold so far from the calculated order, so they suggest only that turning some spins would lower it. In one direction its order has next to no stiffness, since its layers or chains are hardly coupled or since couplings cancel, and a lone layer or chain of such spins never quite orders. So the Monte Carlo's figure is only an estimate: the temperature at which the order spreads across the finite sample that was simulated, or across one of its layers. Whether and where the real crystal orders would depend on its anisotropy and on quantum fluctuations, which are left out.", "The response is on a k-mesh of 84 points, with a smearing of 0.05 eV.", "The remaining notes are on the crystal's structure and ground state.", "The crystal's relaxation began in space group Cmme with 8 atoms in the primitive cell, and didn't keep that symmetry.", "Against the structure on which the magnetic orders were first compared, the lowest one's relaxation strains the crystal by up to 6.0% and shifts atoms by up to 0.16 Å."]}, "run_times": {"this_property": ["r²SCAN single point (16 atoms, 48 k-points, spin-polarised, light settings): 15 s on 16 vCPUs (AMD EPYC).", "r²SCAN single point with exchange couplings (16 atoms, 84 k-points, spin-polarised): 3.4 min on 16 vCPUs (Intel Xeon).", "UppASD, classical Heisenberg Monte Carlo temperature scan with the model's ground state (4 spins and 272 couplings per cell, supercells of some thousands of spins): 3.0 min on 2 vCPUs (AMD EPYC).", "Together these used 64 vCPU-minutes."]}}